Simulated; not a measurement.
{"formula": "Ta2Fe5SiB2", "space_group": "P4/mbm", "property": "plasma frequency and Fermi velocity", "method": {"name": "r²SCAN", "program": "The DFT code and BoltzTraP2 26.3.1", "known_error": "In our tests on 28 metals, its plasma frequencies missed the measured ones by 13% in the median and were mostly too high, most of all in the magnets Fe and FeSn, at 1.7 and 2.6 times the measured."}, "notes": ["BoltzTraP2 interpolated the bands from 672 irreducible k-points. The sums over the Fermi surface are at 300 K, without spin–orbit coupling. The plasma frequency is Drude's, unscreened. All electrons are taken to have one mean free path λ, which isn't calculated. Correlations that make electrons heavier are left out.", "The remaining notes are on the crystal's structure and ground state.", "r²SCAN puts the magnetic metals Cr, Fe and Co too low in energy beside many of their compounds, so one that has been made can seem unstable, most of all where that element is among its competing phases."], "values": {"plasma_frequency_eV": 1.91, "rms_fermi_velocity_1e5_m_per_s": 2.24, "resistivity_times_mean_free_path_1e-16_ohm_m2": 33.7, "lowest_plasma_frequency_eV": 1.13, "highest_plasma_frequency_eV": 2.9, "resistivity_times_mean_free_path_along_best_axis_1e-16_ohm_m2": 16.6, "resistivity_times_mean_free_path_along_worst_axis_1e-16_ohm_m2": 69.3}, "structure": {"cell": {"a": 8.575, "c": 2.848}, "sites": [["Ta", "4g", 0.1764, 0.6764, 0], ["Fe", "2c", 0, 0.5, 0.5], ["Fe", "8j", 0.0673, 0.2146, 0.5], ["Si", "2a", 0, 0, 0], ["B", "4g", 0.3778, 0.8778, 0]], "relaxed_in": "r²SCAN", "starting_structure": "a calculated one from the Alexandria database"}, "ground_state": {"method": "r²SCAN", "program": "dft", "energy_above_hull_meV_per_atom": 96, "magnetic_order": "none"}, "notes_on_the_results": {"notes": ["The plasma frequency is 1.13 eV in the ab plane and 2.90 along c, with a root mean square of 1.91. On their own k-mesh, these sums have 0.29 states per eV and atom at the Fermi level.", "The resistivity times λ is 69.3 × 10⁻¹⁶ Ω m² in the ab plane and 16.6 along c, with a harmonic mean of 33.7."]}, "run_times": {"this_property": ["r²SCAN single point with band energies, 7 runs (20 atoms, 224 k-points): from 10 s (bands at 54 k-points) to 37 s (bands at 672 k-points) on 16 vCPUs (AMD EPYC), summing to 3.1 min.", "BoltzTraP2, band interpolation and Boltzmann transport, 4 runs (20 atoms, 10 bands): from 3 s (54 irreducible k-points) to 6 s (672 irreducible k-points) on 4 vCPUs (AMD EPYC), summing to 17 s.", "Together these used 51 vCPU-minutes."]}}